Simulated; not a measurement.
{"formula": "Bi2ZnF12", "space_group": "P-1", "property": "band gap under pressure", "method": {"name": "r²SCAN+rVV10, from cells of slightly less and more volume with the shape and atoms relaxed, at 0 K", "program": "dft", "known_error": "In our tests of r²SCAN on nine mostly stiff crystals without moments, the gap's dE/d ln V was on average 1.0 eV from the measured one and its dE/dP 7 meV per GPa, though a soft crystal's error per GPa can be many times that."}, "notes": ["Its molecules, chains or layers are only weakly bound to one another, so the modulus, and any slope per GPa, is rough.", "The slopes leave out spin–orbit coupling, which can change them.", "The remaining notes are on the crystal's structure and ground state.", "The gap of a halide in r²SCAN+rVV10 is typically 25 to 35% too narrow, by our tests."], "values": {"gap_slope_with_pressure_meV_per_GPa": -57.7, "gap_slope_with_log_volume_eV": 1.63, "least_direct_gap_slope_with_log_volume_eV": 1.62, "hydrostatic_bulk_modulus_GPa": 28.2}, "structure": {"cell": {"a": 4.99, "b": 5.457, "c": 8.587, "alpha": 74.2, "beta": 89.67, "gamma": 63.41}, "sites": [["Bi", "2i", 0.2636, 0.518, 0.7262], ["Zn", "1a", 0, 0, 0], ["F", "2i", 0.0074, 0.2577, 0.127], ["F", "2i", 0.0521, 0.2469, 0.4632], ["F", "2i", 0.0594, 0.2593, 0.8004], ["F", "2i", 0.4497, 0.7513, 0.0583], ["F", "2i", 0.4444, 0.7496, 0.38], ["F", "2i", 0.4662, 0.7589, 0.7134]], "relaxed_in": "r²SCAN+rVV10", "starting_structure": "a guess, made by putting other elements into another crystal's structure, and relaxing or resizing it with learned potentials"}, "ground_state": {"method": "r²SCAN+rVV10", "program": "dft", "energy_above_hull_meV_per_atom": 0, "band_gap_eV": 2.75, "band_gap_with_spin_orbit_eV": 2.78, "magnetic_order": "none"}, "notes_on_the_results": {"notes": ["With 2% less and more volume (steps of 0.02 in ln V), and the shape and atoms relaxed, the pressure changes by +0.62 and −0.51 GPa, which is a bulk modulus of 28.2 GPa. Each 1% of volume changes a by 0.39%, b by 0.23% and c by 0.41%, and the angles too.", "The r²SCAN+rVV10 gap changes by −34 meV when squeezed and by +31 meV when stretched, so dE/d ln V is 1.63 eV and dE/dP is −57.7 meV per GPa.", "The gap stays direct, so the least direct gap has nearly the same slope."]}, "run_times": {"this_property": ["r²SCAN+rVV10 relaxation in a fixed cell, 11 runs (15 atoms, 224 k-points): from 15 s (2 steps) to 35 s (5 steps) on 16 vCPUs (AMD EPYC), summing to 4.8 min.", "r²SCAN+rVV10 single point with band energies, 3 runs (15 atoms, bands at 88 k-points): from 10 s (48 k-points) to 11 s (60 k-points) on 16 vCPUs (AMD EPYC), summing to 31 s.", "Together these used 86 vCPU-minutes."]}}